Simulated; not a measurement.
{"formula": "Na2PaCl6", "space_group": "P4_2/mnm", "property": "orbital make-up of the electronic states", "method": {"name": "r²SCAN+rVV10, with Löwdin's projections of the states", "program": "our DFT code", "known_error": "In our tests on 61 crystals, our DFT code and VASP agreed within 0.05 eV on a centre and 1 point on a share nine times in ten, but another choice of orbitals often changes a share by 10 to 60% of itself, and typically moves a centre by 0.1 eV, or by 0.3 for an early metal's d and 0.7 for a metal's p."}, "notes": ["Our DFT code projects the states on free atoms' orbitals, made orthogonal by Löwdin's method, and our own script averages over energy, so counts and shares are approximate.", "A shell's centre is the mean energy of the middle 80% of its filled states, over all its element's atoms, and its marks are the means around their 10% and 90% points. Its count includes its share of the bonds, so a formally empty shell has one too.", "Energies are from the valence-band top, and states are counted down to −12 eV, or −17 for Pa 6d and Cl 3p. A shell may have gaps between its marks, so its centre is a mean and needn't be a level. Weight in a distant band can pull a mark far out, and the centre too.", "In reality the 5f states of Pa are much changed by spin–orbit coupling and by correlation, which are left out, so their figures are only a rough guide.", "The shares of the highest filled and the lowest empty state are means over any states that are degenerate with them. Those within 0.3 eV can differ, since a flatter band nearby can outweigh that state.", "The rest of the states lies in shells that aren't named, such as most elements' outer s, or in no orbital, as between the atoms. Most metals' empty p shells aren't projected on, so their neighbours' counts and shares take in part of that weight.", "The d shell of Pa is wide enough to take in part of the neighbours' states, so its weight in the filled states can be too high.", "The remaining notes are on the crystal's structure and ground state.", "Few compounds of Pa have been made, so a missing competing phase is likelier than usual.", "A partly filled 5f shell has several states in r²SCAN, and a calculation can end in one that is up to 0.1 eV per atom above the lowest, with another gap and another ranking of the magnetic orders.", "r²SCAN puts the filled 5f levels of protactinium too high and the empty ones too low, so the real gap may be much wider than r²SCAN's, as it was by 1.5 to 2 eV in our tests of three dioxides.", "With spin–orbit coupling a gap in r²SCAN+rVV10 is usually too narrow, so it needn't be nearer the real one than the gap without.", "r²SCAN+rVV10 can choose the wrong magnetic order, or give one to a crystal that really has none."], "caution": "The crystal's structure or ground state is in some doubt; see the notes after the results.", "values": {"filled_shells": {"Pa 6d": {"electrons_per_atom": 2.1, "centre_eV": null, "lower_mark_eV": null, "upper_mark_eV": -4.1}, "Pa 5f": {"electrons_per_atom": 1.8, "centre_eV": -1.59, "lower_mark_eV": -4.1, "upper_mark_eV": 0.0}, "Cl 3p": {"electrons_per_atom": 5.4, "centre_eV": -4.01, "lower_mark_eV": -5.1, "upper_mark_eV": -3.3}}, "shares_within_0.3_eV_of_the_valence_band_top_percent": {"Pa 5f": 100}, "shares_within_0.3_eV_of_the_conduction_band_bottom_percent": {"Pa 5f": 87, "Cl 3p": 10, "the rest": 3}, "shares_of_the_highest_filled_state_percent": {"Pa 5f": 100}, "shares_of_the_lowest_empty_state_percent": {"Pa 5f": 87, "Cl 3p": 9, "the rest": 3}, "other_spins_edge_below_the_valence_band_top_eV": 2.84, "other_spins_edge_above_the_conduction_band_bottom_eV": 0.32, "top_and_bottom_have_opposite_spins": false}, "structure": {"cell": {"a": 6.412, "c": 12.277}, "sites": [["Na", "4e", 0, 0, 0.334], ["Pa", "2a", 0, 0, 0], ["Cl", "4f", 0.2926, 0.2926, 0], ["Cl", "8j", 0.3029, 0.3029, 0.3402]], "relaxed_in": "r²SCAN+rVV10", "starting_structure": "a calculated one from the Open Quantum Materials Database"}, "ground_state": {"method": "r²SCAN+rVV10", "program": "our DFT code", "energy_above_hull_meV_per_atom": 0, "magnetic_order": "ferromagnetic", "kind_of_order_is_decided_in_this_method": false}, "notes_on_the_results": {"notes": ["Part of Pa 6d lies far down, among the s bands, which pull its lower mark down to −16.3 eV, and can pull its centre too, which comes out at −6.91 eV, so neither is given as a value.", "The remaining notes are on the crystal's structure and ground state.", "The ground state's moments on protactinium are the spins alone, without the orbital moments that spin–orbit coupling brings. The real moments on protactinium, and their order, may be quite different, or they may vanish.", "The magnetic order is undecided, since the lowest states are too close to rank with confidence."]}, "run_times": {"this_property": ["Our DFT code, r²SCAN+rVV10 single point with density of states (18 atoms, 48 k-points, 405-point k-mesh for the density of states, spin-polarised): 40 s on 16 vCPUs (AMD EPYC)."]}}